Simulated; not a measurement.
{"formula": "BaMoOF4", "space_group": "Pbcm", "property": "band gap and magnetic moments under pressure", "method": {"name": "r²SCAN+U (U = 2.7 eV on Mo), from cells of slightly less and more volume with the shape and atoms relaxed, at 0 K", "program": "dft", "known_error": "In our tests of r²SCAN on nine mostly stiff crystals without moments, the gap's dE/d ln V was on average 1.0 eV from the measured one and its dE/dP 7 meV per GPa, though a soft crystal's error per GPa can be many times that, and those tests say nothing of a magnet's slopes."}, "notes": ["The remaining notes are on the crystal's structure and ground state.", "The gap in r²SCAN+U may be too narrow, but a U on Mo or W can also open a gap in a crystal that is really a metal.", "r²SCAN+U can choose the wrong magnetic order, or give one to a crystal that really has none."], "caution": "The crystal's structure or ground state is in some doubt; see the notes after the results.", "structure": {"cell": {"a": 5.198, "b": 14.048, "c": 5.72}, "sites": [["Ba", "4d", 0.2401, 0.0917, 0.25], ["Mo", "4d", 0.1889, 0.8246, 0.25], ["O", "4c", 0.9493, 0.25, 0], ["F", "4d", 0.1135, 0.4181, 0.25], ["F", "4d", 0.4817, 0.2509, 0.25], ["F", "8e", 0.3329, 0.5796, 0.5173]], "relaxed_in": "r²SCAN+U (U = 2.7 eV on Mo)", "starting_structure": "a guess, made by putting other elements into another crystal's structure, and relaxing or resizing it with learned potentials"}, "values": {"gap_slope_with_pressure_meV_per_GPa": -35.0, "gap_slope_with_log_volume_eV": 1.5, "least_direct_gap_slope_with_log_volume_eV": 1.5, "log_moment_slope_with_log_volume": 0.02, "hydrostatic_bulk_modulus_GPa": 42.7}, "ground_state": {"method": "r²SCAN+U", "program": "dft", "energy_above_hull_meV_per_atom": 0, "band_gap_eV": 1.23, "magnetic_order": "ferromagnetic", "kind_of_order_is_decided_in_this_method": false}, "notes_on_the_results": {"notes": ["With 2% less and more volume (steps of 0.02 in ln V), and the shape and atoms relaxed, in the same magnetic order, the pressure changes by +0.91 and −0.80 GPa, which is a bulk modulus of 42.7 GPa. Each 1% of volume changes a by 0.88%, b by 0.02% and c by 0.10%.", "The r²SCAN+U gap changes by −31 meV when squeezed and by +29 meV when stretched, so dE/d ln V is 1.50 eV and dE/dP is −35.0 meV per GPa.", "The gap stays direct, so the least direct gap has nearly the same slope.", "The integral of the spin density's size, which is 0.31 μB per atom, changes by −0.03% when squeezed and by +0.05% when stretched, so d ln m/d ln V is 0.02. The net moment doesn't change.", "The remaining notes are on the crystal's structure and ground state.", "The magnetic order is undecided, since the lowest states are too close to rank with confidence."]}, "run_times": {"this_property": ["r²SCAN+U relaxation in a fixed cell, 6 runs (28 atoms, 100 k-points, spin-polarised): from 33 s (2 steps) to 71 s (6 steps) on 16 vCPUs (AMD EPYC), summing to 5.6 min.", "r²SCAN+U single point with band energies, 3 runs (28 atoms, 100 k-points, bands at 54 k-points, spin-polarised): 38 to 40 s each on 16 vCPUs (AMD EPYC), summing to 2.0 min.", "Together these used 2.0 vCPU-hours."]}}